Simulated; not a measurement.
{"formula": "Au3Al2", "space_group": "Pnma", "property": "Bader charges", "method": {"name": "r²SCAN, with Bader's analysis of the density", "program": "our DFT code", "known_error": "In our tests on over 100 crystals, our DFT code's and VASP's mean charges of an element differed by 0.01 e in the median, and by about 0.3 e at most, in perchlorates, where our DFT code's match a calculation with all the electrons."}, "notes": ["Sites are numbered by element in the order of the structure's list, and are given only where an element's atoms differ by 0.05 e or more.", "A Bader charge is not an oxidation state: in a salt it's usually smaller, and in an alloy it also counts how the atoms share the space.", "Our own script averages the atoms' charges, and gives any maximum of the density on a bond between two like atoms of a non-metal or metalloid to those atoms.", "Electrons between the atoms, as in an electride, count as an atom's unless the density has a maximum there.", "The values leave out spin–orbit coupling."], "values": {"mean_charges_e": {"Au": -1.27, "Al": 1.9}, "charges_of_unlike_sites_e": {"Au1": -1.3, "Au2": -1.14, "Au3": -1.37, "Al1": 1.85, "Al2": 1.95}, "mean_basin_volumes_Å3": {"Au": 24.4, "Al": 7.0}}, "structure": {"cell": {"a": 11.224, "b": 3.524, "c": 8.827}, "sites": [["Au", "4c", 0.0119, 0.25, 0.1276], ["Au", "4c", 0.2238, 0.25, 0.8509], ["Au", "4c", 0.3685, 0.25, 0.1139], ["Al", "4c", 0.3138, 0.25, 0.5725], ["Al", "4c", 0.4575, 0.25, 0.8472]], "relaxed_in": "r²SCAN", "starting_structure": "a calculated one from the Alexandria database"}, "ground_state": {"method": "r²SCAN", "program": "our DFT code", "energy_above_hull_meV_per_atom": 34, "magnetic_order": "none"}, "notes_on_the_results": {"notes": ["The remaining notes are on the crystal's structure and ground state.", "Another structure of this formula, one built by analogy with a form of Au₃Ga₂, in space group Pnma too but with its atoms arranged differently, lies 27 meV per atom below the crystal."]}, "run_times": {"this_property": ["Our DFT code, r²SCAN single point with Bader charges (20 atoms, 240 k-points): 31 s on 16 vCPUs (Intel Xeon)."]}}